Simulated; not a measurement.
{"formula": "Ba3Ge2Si", "space_group": "Pnma", "property": "plasma frequency and Fermi velocity", "method": {"name": "r²SCAN", "program": "The DFT code and BoltzTraP2 26.3.1", "known_error": "In our tests on 28 metals, its plasma frequencies missed the measured ones by 13% in the median and were mostly too high, most of all in the magnets Fe and FeSn, at 1.7 and 2.6 times the measured."}, "notes": ["BoltzTraP2 interpolated the bands from 854 irreducible k-points. The sums over the Fermi surface are at 300 K, without spin–orbit coupling. The plasma frequency is Drude's, unscreened. All electrons are taken to have one mean free path λ, which isn't calculated. Correlations that make electrons heavier are left out."], "structure": {"cell": {"a": 13.24, "b": 4.534, "c": 13.43}, "sites": [["Ba", "4c", 0.0871, 0.25, 0.116], ["Ba", "4c", 0.1868, 0.25, 0.7969], ["Ba", "4c", 0.392, 0.25, 0.0517], ["Ge", "4c", 0.2857, 0.25, 0.4813], ["Ge", "4c", 0.4468, 0.25, 0.815], ["Si", "4c", 0.1488, 0.25, 0.3565]], "relaxed_in": "r²SCAN", "starting_structure": "a calculated one from the Alexandria database"}, "values": {"plasma_frequency_eV": 1.01, "rms_fermi_velocity_1e5_m_per_s": 1.74, "resistivity_times_mean_free_path_1e-16_ohm_m2": 95.7, "lowest_plasma_frequency_eV": 0.69, "highest_plasma_frequency_eV": 1.4, "resistivity_times_mean_free_path_along_best_axis_1e-16_ohm_m2": 59.5, "resistivity_times_mean_free_path_along_worst_axis_1e-16_ohm_m2": 169}, "ground_state": {"method": "r²SCAN", "program": "dft", "energy_above_hull_meV_per_atom": 73, "magnetic_order": "none"}, "notes_on_the_results": {"notes": ["The plasma frequency is 1.40 eV along b, 0.81 along a and 0.69 along c, with a root mean square of 1.01. On their own k-mesh, these sums have 0.43 states per eV and atom at the Fermi level.", "The resistivity times λ is 59.5 × 10⁻¹⁶ Ω m² along b, 116 along a and 169 along c, with a harmonic mean of 95.7."]}, "run_times": {"this_property": ["r²SCAN single point with band energies, 9 runs (24 atoms, 81 k-points): from 13 s (bands at 24 k-points) to 2.7 min (bands at 320 k-points) on 16 vCPUs, summing to 15 min.", "BoltzTraP2, band interpolation and Boltzmann transport, 5 runs (24 atoms, 12 bands): from 2 s (24 irreducible k-points) to 5 s (854 irreducible k-points) on 4 vCPUs (AMD EPYC), summing to 14 s.", "Together these used 4.0 vCPU-hours."]}}